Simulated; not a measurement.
{"formula": "Al3BC3", "space_group": "P6_3cm", "property": "point defect", "of": {"defect": "interstitial C"}, "method": {"name": "DD-RSH-CAM supercell at one k-point, with the atoms held where r²SCAN left them after a search in PBEsol, and corrected for its size", "program": "VASP 6.6.1, with our DFT code for the band gap and the permittivities, and pydefect 0.10.1 for the correction"}, "notes": ["Charges from +4 to −4 were calculated, in a supercell of 126 atoms whose images lie 10.2 Å apart. There, at one mean-value k-point, away from Γ, VASP relaxed 34 defect structures with PBEsol, and then, with r²SCAN, the best at each charge that the defect held. A relaxation stops, often at its first step in the second functional, once it is predicted to gain under 4 meV more in the first or 8 meV in the second, and that gain is counted. One that runs out of steps may have up to 50 meV left. The size correction (after Kumagai and Oba) uses a static permittivity of 8.8 to 16.7 by axis.", "Each charge's spin was chosen at a k-point that splits degenerate levels, and in PBEsol unless another came close there, so a higher one may be the true one. Only its likeliest places were calculated, so a lower one may have been missed. Only the nearest neighbours are listed, so longer bonds may be left out.", "The remaining notes are on the crystal's structure and ground state.", "The gap in r²SCAN is typically 20 to 30% too narrow, by our tests."], "caution": "Some of these results are doubtful; see the notes after them.", "values": {"host_band_gap_eV": 2.91, "stable_charges": [2, 1, -2, -3], "transition_levels": [{"charges": "+2/+1", "above_valence_band_eV": 0.71, "below_conduction_band_eV": 2.2}, {"charges": "+1/-2", "above_valence_band_eV": 1.39, "below_conduction_band_eV": 1.53}, {"charges": "-2/-3", "above_valence_band_eV": 2.78, "below_conduction_band_eV": 0.13}]}, "structure": {"cell": {"a": 5.901, "c": 15.854}, "sites": [["Al", "2a", 0, 0, 0], ["Al", "4b", "1/3", "2/3", 0.0288], ["Al", "6c", 0.3201, 0, 0.1442], ["Al", "6c", 0.3474, 0, 0.8894], ["B", "2a", 0, 0, 0.2767], ["B", "4b", "1/3", "2/3", 0.2608], ["C", "2a", 0, 0, 0.186], ["C", "2a", 0, 0, 0.3665], ["C", "4b", "1/3", "2/3", 0.1702], ["C", "4b", "1/3", "2/3", 0.3512], ["C", "6c", 0.3331, 0, 0.0169]], "relaxed_in": "r²SCAN", "starting_structure": "a calculated one from the Alexandria database"}, "ground_state": {"method": "r²SCAN", "program": "our DFT code", "energy_above_hull_meV_per_atom": 0, "magnetic_order": "none"}, "notes_on_the_results": {"notes": ["VASP then ran DD-RSH-CAM on seven of the defect's structures and on the perfect cell, with the atoms held. Those are the states that were stable in r²SCAN or might become so, and the hybrid hasn't tested any other charge. The valence-band top is the perfect cell's highest level, moved by r²SCAN's step from its k-point to the true top, and the gap of 2.9 eV is DD-RSH-CAM's by our DFT code. DD-RSH-CAM's share of exact exchange falls from 100% at short range to 16% at long range, which is the inverse of the crystal's electronic permittivity, and is half way between at 0.4 Å.", "As the Fermi level rises through the gap, the defect's charge goes from +2 to +1, then −2, then −3. (+2/+1) lies 0.71 eV above the valence-band top and 2.20 eV below the conduction-band bottom. (+1/−2) lies 1.39 eV above the valence-band top and 1.53 eV below the conduction-band bottom. It takes more than one electron at once (negative U), and there the charge 0 lies 0.58 eV higher and −1 lies 0.24 eV higher. (−2/−3) lies 2.78 eV above the valence-band top and 0.13 eV below the conduction-band bottom.", "Counting from the valence-band top, the study from r²SCAN's energies, in HSE06's gap of 2.6 eV, has (+2/+1) at 0.48 eV; (+1/−2) at 1.28 eV. That puts (+2/+1) 2.09 eV and (+1/−2) 1.29 eV below HSE06's conduction-band bottom.", "At a charge of +2, it has 1 C at 1.25 Å. At a charge of +1, with one unpaired electron and 61% of the atoms' spin on two C, it has 1 C at 1.31 Å. At a charge of −2, it has 3 B at 1.49 to 1.64 Å and 1 C at 1.70 Å. At a charge of −3, with one unpaired electron and 55% of the atoms' spin on one C, it has 3 B at 1.54 Å and 1 Al at 2.04 Å.", "At a charge of +2, DD-RSH-CAM leaves a force of 1.1 eV/Å, net of any in the perfect cell, on an atom, so that state might gain up to some tenths of an eV by relaxing.", "That near the conduction-band bottom, and at so high a charge, (−2/−3) may not lie in the gap at all, given the error of the correction for the cell's size."], "on_the_method": {"known_error": "This sort of defect wasn't checked systematically, but donors' levels deeper than 0.1 eV were 0.4 eV from measured ones on average, and anion vacancies' 0.2 eV."}}, "run_times": {"this_property": ["Our DFT code, r²SCAN DFPT permittivity and Born charges with their ground state (42 atoms, 50 k-points, further k-points of its own for the field's response): 35 s on 16 vCPUs (AMD EPYC).", "Our DFT code, RPA@r²SCAN dielectric matrix at one q-point with its ground state (42 atoms, 4 k-points, 1,994 empty bands, 150 eV screening cutoff): 96 s on 16 vCPUs (Intel Xeon).", "Our DFT code, DD-RSH-CAM single point (42 atoms, 32 k-points): 88 s on 16 vCPUs (Intel Xeon).", "Our DFT code, DD-RSH-CAM's screened stand-in single point with band energies (42 atoms, 32 k-points, bands at 1 k-point): 2.9 min on 16 vCPUs (Intel Xeon).", "Our DFT code, r²SCAN single point (42 atoms, 32 k-points): 20 s on 4 vCPUs (Intel Xeon).", "Our DFT code, HSE06 single point with band energies (42 atoms, 32 k-points, bands at 1 k-point): 2.8 min on 16 vCPUs (Intel Xeon).", "Our DFT code, r²SCAN single point with band energies (42 atoms, 50 k-points, bands at 4 k-points): 18 s on 16 vCPUs (Intel Xeon).", "Our DFT code, r²SCAN DFPT Γ-point phonons, permittivity and Born charges with their ground state (42 atoms, 50 k-points, further k-points of its own for the field's response): 4.0 min on 16 vCPUs (Intel Xeon).", "pydefect, finite-size charge corrections, 47 runs: 2 to 13 s each on 4 vCPUs (AMD EPYC), summing to 2.9 min.", "Its runs, timed or not, include those on the perfect crystal, and the semilocal search for the defect's structures."]}}